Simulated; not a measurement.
{"formula": "Rb2PtH4", "space_group": "P4_2/mnm", "property": "Seebeck coefficient against doping and temperature", "of": {"carriers": "holes"}, "method": {"name": "Boltzmann equation at a constant relaxation time, on HSE06's bands with spin–orbit coupling, as our own script fitted them to its levels and r²SCAN's", "program": "The DFT code and BoltzTraP2 26.3.1", "known_error": "In our only tests with gaps over 1 eV in r²SCAN, on three oxides and TiCoSb, whose gaps reach 2.2 eV, it fell short of all 14 measured coefficients, typically by a third. Our checks add no k-points between the lines that a note describes, so a value can occasionally be off by several times what they show, above all where many bands cross near an edge, as in a supercell."}, "notes": ["Each mass is that of one parabolic band with as many holes and the same conductivity or Seebeck coefficient.", "The values without an axis are for grains of all orientations side by side.", "While one sign of carrier conducts, the coefficient depends on how the relaxation time changes with energy, and not on its length. The second set of values has scattering in proportion to the density of states, which in doped crystals missed measurements by more, nearly always falling short, and sometimes had the wrong sign.", "Doping only moves the Fermi level in the static crystal's bands, which is crude at 10²¹ per cm³. Phonon drag and polarons are left out, and whether the crystal can be so doped or so heated isn't calculated.", "The remaining notes are on the crystal's structure and ground state.", "The gap in r²SCAN is typically 20 to 30% too narrow, by our tests.", "With spin–orbit coupling a gap in r²SCAN is usually too narrow, so it needn't be nearer the real one than the gap without."], "caution": "Some of these results are doubtful; see the notes after them.", "values": {"net_doping_per_cm3": [1e+18, 1e+19, 1e+20, 1e+21], "seebeck_coefficient_microvolt_per_K": {"300 K": [839, 640, 442, 240], "600 K": [847, 648, 449, 247], "900 K": [846, 647, 448, 245]}, "seebeck_coefficient_with_scattering_by_density_of_states_microvolt_per_K": {"300 K": [888, 690, 491, 295], "600 K": [903, 705, 506, 304], "900 K": [890, 692, 493, 290]}, "seebeck_coefficient_by_axis_microvolt_per_K": {"a": {"300 K": [845, 646, 448, 245], "600 K": [849, 650, 451, 249], "900 K": [847, 648, 449, 246]}, "c": {"300 K": [831, 632, 434, 233], "600 K": [844, 645, 446, 244], "900 K": [844, 645, 447, 244]}}, "conductivity_over_relaxation_time_1e18_per_ohm_m_s": {"300 K": [0.0011, 0.011, 0.11, 1.0], "600 K": [0.00077, 0.0077, 0.077, 0.74], "900 K": [0.0006, 0.006, 0.06, 0.58]}, "conductivity_over_relaxation_time_by_axis_1e18_per_ohm_m_s": {"a": {"300 K": [0.00091, 0.0091, 0.091, 0.89], "600 K": [0.00067, 0.0067, 0.067, 0.65], "900 K": [0.00053, 0.0053, 0.053, 0.51]}, "c": {"300 K": [0.0014, 0.014, 0.14, 1.3], "600 K": [0.00097, 0.0097, 0.097, 0.93], "900 K": [0.00075, 0.0075, 0.074, 0.71]}}, "fermi_level_below_the_valence_band_top_eV": {"300 K": [-0.21, -0.15, -0.09, -0.03], "600 K": [-0.45, -0.33, -0.21, -0.09], "900 K": [-0.69, -0.52, -0.34, -0.15]}, "conductivity_mass_in_electron_masses": {"300 K": [26, 26, 26, 27], "600 K": [36, 36, 37, 38], "900 K": [47, 47, 47, 49]}, "seebeck_mass_in_electron_masses": {"300 K": [14, 14, 14, 13], "600 K": [7.7, 7.7, 7.6, 7.1], "900 K": [5.1, 5.1, 5.1, 4.7]}, "highest_power_factor_over_relaxation_time_1e10_W_per_m_K2_s": {"300 K": 6.0, "600 K": 4.5, "900 K": 3.5}, "doping_at_that_power_factor_per_cm3": {"300 K": 1e+21, "600 K": 1e+21, "900 K": 1e+21}, "seebeck_coefficient_at_that_power_factor_microvolt_per_K": {"300 K": 240, "600 K": 247, "900 K": 245}, "gap_of_these_bands_eV": 4.14}, "structure": {"cell": {"a": 5.866, "c": 8.422}, "sites": [["Rb", "4d", 0, 0.5, 0.25], ["Pt", "2a", 0, 0, 0], ["H", "4e", 0, 0, 0.1957], ["H", "4f", 0.1988, 0.1988, 0]], "relaxed_in": "r²SCAN", "starting_structure": "a calculated one from the Materials Project"}, "ground_state": {"method": "r²SCAN", "program": "dft", "energy_above_hull_meV_per_atom": 0, "magnetic_order": "none"}, "notes_on_the_results": {"notes": ["The holes are so heavy that they may hop rather than move in bands, which the calculation assumes.", "The bands are r²SCAN's, corrected by a fit to HSE06's own levels at 36 k-points. Near the edges the fit misses a point that is left out of it by about 2 meV, on average.", "The bands have a gap of 4.14 eV, against a gap of 3.30 eV in r²SCAN with spin–orbit coupling.", "Within 0.3 eV of their top, the valence bands have maxima at Γ (one valley) and at A (one valley, 0.02 eV lower). Valleys with a barrier of under 15 meV between them count as one. Where two bands cross, the interpolation can make the crossing look like a valley.", "The sums count the calculated bands' states within 1.2 eV of the band edges, with BoltzTraP2's limit on the Fermi function's argument (fd._FD_XMAX) set to 60. For the second set, our script finds the mean squared velocity at each energy in bins of 0.005 meV, on up to eight randomly shifted k-meshes.", "BoltzTraP2 interpolated the bands from 324 k-points that symmetry leaves distinct, and misses further points near the edges by about 1 meV. The crystal's lattice planes lie up to 8.4 Å apart, so each k-point near a band edge was put on a line of 12 across the zone, at right angles to those planes. As a check, the sums were repeated with lines of half as many, and with a Fourier series that is smoother from one line to the next, each time with other random shifts. That changes the given tables of Seebeck coefficients and conductivities by 3% or less, with a coefficient's size taken as at least 86 μV/K and at most 500.", "The highest power factor is sought among the dopings of 10¹⁷ to 10²¹ per cm³ that give the coefficient the carriers' own sign, and leave the Fermi level within 0.5 eV of the gap. At 300, 600 and 900 K it is still rising at one of those limits."]}, "run_times": {"this_property": ["r²SCAN+SOC single point with band energies, 5 runs (14 atoms, 36 k-points): from 5 s (bands at 3 k-points) to 23 s (bands at 105 k-points) on 16 vCPUs (AMD EPYC), summing to 53 s.", "Gaussian-process model of a hybrid's correction to the bands, 3 runs: 1 s each on 4 vCPUs (AMD EPYC), summing to 3 s.", "HSE06+SOC single point with band energies, 2 runs (14 atoms, 3×3×3 k-mesh, light settings): 59 s (bands at 12 k-points) and 68 s (bands at 18 k-points) on 16 vCPUs (AMD EPYC).", "r²SCAN+SOC single point with band energies, 2 runs (14 atoms, 36 k-points): 61 s (bands at 116 k-points) and 2.0 min (bands at 117 k-points) on 16 vCPUs (Intel Xeon).", "BoltzTraP2, band interpolation and Boltzmann transport, 3 runs (14 atoms, 10 bands): from 14 s (192 irreducible k-points) to 16 s (324 irreducible k-points) on 4 vCPUs (AMD EPYC), summing to 44 s.", "BoltzTraP2, band interpolation and search for valleys (14 atoms, 10 bands, 97 irreducible k-points): 2 s on 4 vCPUs (AMD EPYC).", "Together these used 1.7 vCPU-hours."]}}